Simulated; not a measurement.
{"formula": "ZrAl3", "space_group": "I4/mmm", "property": "optical response and colour of a metal", "method": {"name": "r²SCAN", "program": "dft", "known_error": "In our tests on 21 metals, its reflectance near 633 nm missed the measured one by 4 percentage points in the median, but by 19 to 28 in copper, TiN and AuAl₂, and in an earlier test by 38 in VN."}, "notes": ["The spectrum is that of independent particles, without local fields or spin–orbit coupling. The free electrons' damping isn't calculated, but taken as 0.1 eV. The transitions between bands are smeared by 0.1 eV, and their lifetimes, which would smooth peaks and dips, are left out.", "A reflectance is a flat surface's at normal incidence, and the colour is that of its mirror reflection in daylight. They and ε are means over polarisations. The film is free-standing and has that mean ε, and the sunlight is AM1.5G. The sphere is far smaller than the wavelength, and a value for a range is a mean over photon energy.", "The lowest plasmon is taken as the first energy at which ε₁ rises through zero with an ε₂ under 2, or under 5 if that zero is sharp. The strongest peak of energy loss can lie far higher. Over 8 eV ε₁ often grazes zero, so the plasmon can be many eV wide, and another zero could have counted. Its energy hasn't been tested against measurement.", "The remaining notes are on the crystal's structure and ground state.", "A crystal with this formula and space group has been made, but this one began from another, predicted structure, and needn't have the same arrangement of atoms."], "values": {"unscreened_plasma_energy_of_free_electrons_eV": 4.74, "least_unscreened_plasma_energy_over_polarisations_eV": 4.51, "polarisation_of_plasmon_and_onset": "none, as they are those of the mean ε", "lowest_plasmon_eV": 16.31, "interband_onset_eV": null, "reflectance_percent": {"450 nm": 53, "550 nm": 51, "633 nm": 46, "650 nm": 46}, "permittivity_at_633_nm": {"ε1": 12, "ε2": 18}, "interband_ε2": {"0.5 eV": 17, "0.75 eV": 19, "1 eV": 15, "1.25 eV": 12, "1.5 eV": 16, "2 eV": 18, "3 eV": 24, "5 eV": 14}, "colour_CIELAB": {"L*": 76, "a*": -4, "b*": -3, "C*": 5}, "sunlight_absorbed_by_an_opaque_piece_percent": 48, "daylight_through_a_10_nm_film_percent": 19, "width_of_hyperbolic_range_eV": 0.0, "absorption_of_a_small_sphere_in_water_um2_per_um3": {"400 to 700 nm": 8.3, "700 to 1350 nm": 5.9}, "mean_interband_ε2_from_800_to_2500_nm": 16}, "structure": {"cell": {"a": 3.943, "c": 8.981}, "sites": [["Zr", "2a", 0, 0, 0], ["Al", "2b", 0, 0, 0.5], ["Al", "4d", 0, 0.5, 0.25]], "relaxed_in": "r²SCAN", "starting_structure": "a calculated one from the Alexandria database"}, "ground_state": {"method": "r²SCAN", "program": "dft", "energy_above_hull_meV_per_atom": 32, "magnetic_order": "none"}, "notes_on_the_results": {"notes": ["The free electrons' plasma energy is 4.74 eV (4.9 across c and 4.5 along c). The mean ε₁ first rises through zero at 1.07 eV, but with an ε₂ of 16 that is too damped to count as a plasmon. The lowest zero that is sharp, or has little loss, is the plasmon at 16.31 eV.", "Up to 8 eV, the mean ε₂ of the transitions between bands has local peaks of 21 at 0.7 eV and 26 at 2.4 eV. It is already over 1 at 0.3 eV, the lowest energy that is looked at, so no onset is given. A clear window, in which it stays under 1 just above the plasmon, is looked for only where the plasmon lies under 5 eV.", "At 633 nm, by axis, ε is 12 + 13i across c and 13 + 29i along c. Depending on the polarisation, it reflects 42% across c and 55% along c, a contrast of 14 points by the unrounded values.", "Between 0.5 and 5 eV, a small sphere of it in water absorbs with its most prominent peak at 1.12 eV, where its cross-section for each volume is 6.7 μm² per μm³ and ε is −0.68 + 16i for the polarisation that absorbs most. By 5 eV that cross-section has risen further, to 36. The sphere's plasmon needs ε₁ near −3.5 and a small ε₂.", "From 3.06 eV to 3.68 eV, ε₁ is negative for one polarisation and positive for another, and that is the widest of several such stretches. But to count as hyperbolic it has to be larger in size than ε₂ in both, and no such range is 0.05 eV wide. Within that stretch it comes nearest at 3.23 eV, where ε is 3.5 + 23i across c and −3.2 + 22i along c.", "The remaining notes are on the crystal's structure and ground state.", "The crystal lies 32 meV per atom above another structure of this formula, a measured one (COD 2100751) in space group I4/mmm too but with its atoms arranged differently."]}, "run_times": {"this_property": ["r²SCAN single point with independent-particle optics (4 atoms, 864 k-points, 38 bands, k·p interpolation between the k-points): 33 s on 4 vCPUs (Intel Xeon)."]}}